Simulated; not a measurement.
{"formula": "La3Pd7Ag2", "space_group": "R-3m", "property": "optical response and colour of a metal", "method": {"name": "r²SCAN", "program": "dft", "known_error": "In our tests on 21 metals, its reflectance near 633 nm missed the measured one by 4 percentage points in the median, but by 19 to 28 in copper, TiN and AuAl₂, and in an earlier test by 38 in VN."}, "notes": ["The spectrum is that of independent particles, without local fields or spin–orbit coupling. The free electrons' damping isn't calculated, but taken as 0.1 eV. The transitions between bands are smeared by 0.1 eV, and their lifetimes, which would smooth peaks and dips, are left out.", "A reflectance is a flat surface's at normal incidence, and the colour is that of its mirror reflection in daylight. They and ε are means over polarisations. The film is free-standing and has that mean ε, and the sunlight is AM1.5G. The sphere is far smaller than the wavelength, and a value for a range is a mean over photon energy.", "r²SCAN misplaces the f levels of La, so the transitions from or to them are unreliable.", "The lowest plasmon is taken as the first energy at which ε₁ rises through zero with an ε₂ under 2, or under 5 if that zero is sharp. The strongest peak of energy loss can lie far higher. Over 8 eV ε₁ often grazes zero, so the plasmon can be many eV wide, and another zero could have counted. Its energy hasn't been tested against measurement."], "values": {"unscreened_plasma_energy_of_free_electrons_eV": 2.86, "least_unscreened_plasma_energy_over_polarisations_eV": 2.4, "polarisation_of_plasmon_and_onset": "along c", "lowest_plasmon_eV": 9.0, "interband_onset_eV": null, "reflectance_percent": {"450 nm": 53, "550 nm": 54, "633 nm": 56, "650 nm": 56}, "permittivity_at_633_nm": {"ε1": -1.4, "ε2": 21}, "interband_ε2": {"0.5 eV": 74, "0.75 eV": 51, "1 eV": 31, "1.25 eV": 28, "1.5 eV": 27, "2 eV": 20, "3 eV": 15, "5 eV": 7.2}, "plasmonic_quality_−ε1/ε2_at_633_nm": 0.07, "colour_CIELAB": {"L*": 79, "a*": 1, "b*": 1, "C*": 2}, "sunlight_absorbed_by_an_opaque_piece_percent": 42, "daylight_through_a_10_nm_film_percent": 24, "width_of_hyperbolic_range_eV": 0.0, "absorption_of_a_small_sphere_in_water_um2_per_um3": {"400 to 700 nm": 15, "700 to 1350 nm": 5.0}, "mean_interband_ε2_from_800_to_2500_nm": 39}, "structure": {"cell": {"a": 5.512, "c": 26.925}, "sites": [["La", "3a", 0, 0, 0], ["La", "6c", 0, 0, 0.1377], ["Pd", "3b", 0, 0, 0.5], ["Pd", "18h", 0.1652, 0.8348, 0.2487], ["Ag", "6c", 0, 0, 0.3335]], "relaxed_in": "r²SCAN", "starting_structure": "a calculated one from the Alexandria database"}, "ground_state": {"method": "r²SCAN", "program": "dft", "energy_above_hull_meV_per_atom": 37, "magnetic_order": "none"}, "notes_on_the_results": {"notes": ["The free electrons' plasma energy is 2.86 eV (2.4 across c and 3.6 along c). The plasmon is given for light polarised along c, where the crystal conducts best. That polarisation's ε₁ first rises through zero at 1.21 eV, but with an ε₂ of 31 that is too damped to count as a plasmon. The lowest zero that is sharp, or has little loss, is the plasmon at 9.00 eV.", "For light polarised along c, the ε₂ of the transitions between bands is already over 1 at 0.3 eV, the lowest energy that is looked at, so no onset is given. A clear window, in which it stays under 1 just above the plasmon, is looked for only where the plasmon lies under 5 eV.", "At 633 nm, by axis, ε is 2.5 + 20i across c and −9.2 + 23i along c. Depending on the polarisation, it reflects 52% across c and 64% along c, a contrast of 12 points.", "The absorption of a small sphere of it in water has no strong, clear peak between 0.5 and 5 eV, but rises to 74 μm² per μm³ by 5 eV. The sphere's plasmon needs ε₁ near −3.5 and a small ε₂.", "From 1.33 eV to 2.76 eV, ε₁ is negative for one polarisation and positive for another, and that is the widest of several such stretches. But to count as hyperbolic it has to be larger in size than ε₂ in both, and no such range is 0.05 eV wide. Within that stretch it comes nearest at 2.32 eV, where ε is 3.0 + 19i across c and −7.2 + 16i along c."]}, "run_times": {"this_property": ["r²SCAN single point with independent-particle optics (12 atoms, 256 k-points, 240 bands, k·p interpolation between the k-points): 6.1 min on 4 vCPUs (Intel Xeon)."]}}